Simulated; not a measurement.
{"formula": "TlMnInCl4", "space_group": "P2_1/m", "property": "refractive index and optical absorption", "method": {"name": "r²SCAN+U+rVV10 by independent particles, moved to HSE06's gap, without excitons, local fields, phonons or spin–orbit coupling", "program": "dft", "known_error": "We have no test on magnets, and in our tests on 54 other crystals with direct gaps over 1.2 eV, it missed the refractive index measured below the gap by 3% on average."}, "notes": ["In a magnet one shift for all transitions is crude, and those within an ion's own shell, which colour many such crystals, are missing. If p, d or f levels of Tl form a band edge, spin–orbit coupling mixes them, which can brighten a weak or forbidden transition, though not one that parity forbids, and can shrink the spread between polarisations.", "Spin–orbit coupling, which is left out, narrows the band gap by an estimated 0.24 eV, and may move the onsets by as much.", "The onsets share the error of HSE06's gap. In our tests on 44 magnetic insulators of 3d metals, HSE06 missed the measured gap, mostly an edge of absorption, by 0.7 eV on average, and was usually too wide.", "The remaining notes are on the crystal's structure and ground state.", "In our tests on five chlorides and bromides, the gap in r²SCAN with a U was up to 1.5 eV too narrow.", "With spin–orbit coupling a gap in r²SCAN+U+rVV10 is usually too narrow, so it needn't be nearer the real one than the gap without.", "r²SCAN+U+rVV10 can choose the wrong magnetic order, or give one to a crystal that really has none."], "caution": "The crystal's structure or ground state is in some doubt; see the notes after the results.", "values": {"refractive_index_at_long_wavelengths": 1.99, "electronic_permittivity": 3.97, "refractive_index_at_589_nm": 2.06, "refractive_index_at_589_nm_by_polarisation": {"along b": 2.02, "nearly perpendicular to the bc plane": 2.06, "at 8° from c": 2.11}, "birefringence_at_long_wavelengths": 0.074, "birefringence_at_589_nm": 0.083, "abbe_number": 19, "onset_of_direct_absorption_at_1_per_μm_eV": 3.99, "onset_above_band_gap_eV": 0.25, "onset_of_direct_absorption_at_10_per_μm_eV": 4.29, "direct_absorption_at_589_nm_per_μm": 0, "efficiency_of_an_ideal_solar_cell_0.5_μm_thick_by_direct_absorption_percent": 0.0}, "structure": {"cell": {"a": 6.74, "b": 6.964, "c": 9.085, "beta": 110.12}, "sites": [["Tl", "2e", 0.1893, 0.25, 0.0265], ["Mn", "2e", 0.7967, 0.25, 0.2227], ["In", "2e", 0.301, 0.25, 0.5726], ["Cl", "2e", 0.555, 0.25, 0.3555], ["Cl", "2e", 0.6258, 0.25, 0.9484], ["Cl", "4f", -0.0376, 0.4924, 0.7072]], "relaxed_in": "r²SCAN+U+rVV10 (U = 1.7 eV on Mn)", "starting_structure": "a calculated one from the Alexandria database"}, "ground_state": {"method": "r²SCAN+U+rVV10", "program": "dft", "energy_above_hull_meV_per_atom": 76, "magnetic_order": "antiferromagnetic"}, "notes_on_the_results": {"notes": ["Every transition is moved up by 0.56 eV, which makes the least direct gap 3.91 eV, as in HSE06. The band gap in HSE06 is 3.74 eV, and without phonons nothing is absorbed between the two.", "The transition across r²SCAN+U+rVV10's least direct gap is weak: its Kane energy 2|p|²/m is 0.41 eV, as a mean over polarisations. The first transition at that point whose mean Kane energy is 1 eV or more lies 0.76 eV higher.", "Some polarisation reaches 1 per μm at 3.92 eV, and at 4.16 eV all of them do, a spread of 0.24 eV. The first polarisation lies along b and the last at 32° from c, 87° apart.", "Up to 11 eV, the mean ε₂, smoothed by 0.1 eV, has a peak of 6.3 at 6.5 eV.", "The remaining notes are on the crystal's structure and ground state.", "The ground state's band edges weren't searched for again with spin–orbit coupling, so its gap with that may be too wide."]}, "run_times": {"this_property": ["HSE06 single point with band energies (28 atoms, 9 k-points, bands at 8 k-points, spin-polarised): 83 s on 32 vCPUs (Intel Xeon).", "r²SCAN+U+rVV10 single point with independent-particle optics (28 atoms, 48 k-points, 24-point k-mesh for the optics, 299 bands, k·p interpolation between the k-points, spin-polarised): 3.6 min on 16 vCPUs (Intel Xeon).", "r²SCAN+U+rVV10 single point with independent-particle optics (28 atoms, 48 k-points, 1 k-point for the optics, 80 empty bands, spin-polarised): 2.0 min on 16 vCPUs (Intel Xeon).", "Together these used 2.2 vCPU-hours."]}}